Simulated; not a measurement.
{"formula": "ZrCuGa2", "space_group": "P4/mmm", "property": "surface energy and work function", "of": {"face": "(0 0 1)", "termination": "half a plane of Ga, with ZrCu at 1.97 Å beneath it as cut"}, "method": {"name": "r²SCAN on a slab", "program": "dft", "known_error": "In our r²SCAN tests, work functions were 0.2 eV too low on average and up to 0.7 (37 faces of 16 crystals), and five elements' mean surface energies within 21% of measurement; compounds' are untested."}, "notes": ["The surface stress is rough: in our test on one face of a metal, it went from 0.8 to 1.9 N/m with the mesh and the thickness.", "The cut leaves half of one plane on each side, and a face that ends in a whole plane can have very different values.", "The cut breaks 24.7 Cu–Ga (2.82 Å), 24.7 Zr–Ga (2.82 Å) and 12.3 Ga–Ga (2.85 Å) bonds per nm², for the two new faces together.", "The slab is bare and stoichiometric. A learned potential (PET-OMat) chose its cut and starting positions, from which r²SCAN relaxed it. A reconstruction may have been missed, and no other thickness was tried."], "structure": {"cell": {"a": 4.025, "c": 3.948}, "sites": [["Zr", "1a", 0, 0, 0], ["Cu", "1c", 0.5, 0.5, 0], ["Ga", "2e", 0, 0.5, 0.5]], "relaxed_in": "r²SCAN", "starting_structure": "a calculated one from the Alexandria database", "slab": {"atoms": 32, "thickness_A": 15.8, "surface_cell": {"a": 4.03, "b": 8.05, "gamma": 90.0}}}, "values": {"surface_energy_J_per_m2": 2.02, "work_function_eV": 4.5, "tensile_surface_stress_averaged_over_directions_N_per_m": 0.8, "outer_atoms_move_out_from_slab_middle_A": {"Ga": -0.14}}, "ground_state": {"method": "r²SCAN", "program": "dft", "energy_above_hull_meV_per_atom": 23, "magnetic_order": "none"}, "notes_on_the_results": {"notes": ["Another cut of this face gives 1.97 J/m², as the mean of its two sides."]}, "run_times": {"this_property": ["The learned potential PET-OMat, first guess at the structure, which DFT may not use (4 atoms): 16 s on 4 vCPUs (AMD EPYC).", "The learned potential PET-OMat, screening and relaxations of candidate slabs, 3 runs (at most 112 atoms): from 22 s (1 face) to 1.9 min (13 faces) on 16 vCPUs, summing to 2.6 min.", "r²SCAN relaxation in a fixed cell, 3 runs (cell with vacuum): from 31 s (16 atoms, 81 k-points, 6 steps) to 79 s (32 atoms, 45 k-points, 7 steps) on 16 vCPUs (Intel Xeon), summing to 2.5 min.", "r²SCAN relaxation in a fixed cell (16 atoms, 90 k-points, cell with vacuum, 5 steps): 59 s on 4 vCPUs (Intel Xeon 6975P-C).", "r²SCAN single point, 3 runs: from 16 s (8 atoms, 1,666 k-points) to 86 s (32 atoms, 98 k-points, cell with vacuum) on 16 vCPUs (Intel Xeon), summing to 2.2 min.", "r²SCAN single point, 5 runs: from 15 s (4 atoms, 3,332 k-points) to 93 s (16 atoms, 196 k-points, cell with vacuum) on 4 vCPUs, summing to 4.1 min.", "Together these used 2.3 vCPU-hours.", "These runs were for 4 cuts of its faces together."]}}